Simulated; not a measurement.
{"formula": "Pd3Au12In", "space_group": "P4/mmm", "property": "relaxed structure and formation energy", "method": {"name": "r²SCAN", "program": "dft", "known_error": "On alloys and other crystals with few anions or none in our tests, it missed measured formation enthalpies by 0.05 eV per atom and volumes by 1.5% on average. Its competing phases and elements may have used any of our builds. Put on one zero, their energies agreed within 0.13 meV per atom in nine of ten, but about one magnetic run in fifty ended in another state."}, "notes": ["A learned potential took the relaxation's first steps, and DFT finished it. No distortion of lower symmetry was looked for, except any that an order of spins or orbitals brings, so the crystal may be unstable against one.", "The values with spin–orbit coupling rest on a further run, with no atom moved. All the others leave it out.", "The hull is built from a list of measured and predicted phases of these elements, in the same method. Most of those were relaxed by a learned potential and then loosely by DFT, which in a few left the potential's cell as it was.", "In our tests the cohesive energies of 22 transition metals missed by 0.4 eV per atom on average, and a compound carries its elements' errors in proportion.", "The states at the Fermi level are averaged over about 0.1 eV.", "A label such as Pd1 counts that element's sites, in the structure's order.", "The formation energy is relative to fcc Pd (ferromagnetic in r²SCAN, unlike the real metal; the moments lower that metal by about 10 meV per Pd atom), fcc Au and tetragonal In.", "Our list of phases has no other structure of this formula, so none was compared."], "structure": {"cell": {"a": 4.143, "c": 16.029}, "sites": [["Pd", "1a", 0, 0, 0], ["Pd", "2g", 0, 0, 0.2463], ["Au", "1c", 0.5, 0.5, 0], ["Au", "1d", 0.5, 0.5, 0.5], ["Au", "2h", 0.5, 0.5, 0.2453], ["Au", "4i", 0, 0.5, 0.1229], ["Au", "4i", 0, 0.5, 0.3695], ["In", "1b", 0, 0, 0.5]], "relaxed_in": "r²SCAN", "before_relaxation": {"source": "a calculated one from the Alexandria database", "space_group": "P4/mmm", "cell": {"a": 4.137, "c": 16.544}, "sites": [["Pd", "1a", 0, 0, 0], ["Pd", "2g", 0, 0, 0.2463], ["Au", "1c", 0.5, 0.5, 0], ["Au", "1d", 0.5, 0.5, 0.5], ["Au", "2h", 0.5, 0.5, 0.2454], ["Au", "4i", 0, 0.5, 0.1229], ["Au", "4i", 0, 0.5, 0.3692], ["In", "1b", 0, 0, 0.5]]}}, "values": {"formation_energy_eV_per_atom": -0.101, "energy_above_hull_meV_per_atom": 43, "cohesive_energy_eV_per_atom": 3.59, "band_gap_eV": 0.0, "states_at_fermi_level_per_eV_per_atom": 0.26, "unenhanced_sommerfeld_coefficient_mJ_per_K2_per_mol_of_atoms": 0.61, "density_g_per_cm3": 16.89, "volume_Å3_per_atom": 17.19, "magnetic_order": "none", "formation_energy_with_spin_orbit_eV_per_atom": -0.104, "band_gap_with_spin_orbit_eV": 0.0, "states_at_fermi_level_with_spin_orbit_per_eV_per_atom": 0.29, "dimensions_of_bonding": 3, "is_polar": false, "nearest_neighbours_Å": {"Au–Au": 2.85, "Pd–Au": 2.86, "Au–In": 2.93}, "neighbours": {"Pd1 and Pd2": "12 Au at 2.86 to 2.93 Å [cuboctahedron]", "Au1 and Au3": "8 Au at 2.85 to 2.87 Å and 4 Pd at 2.93 Å [cuboctahedron]", "Au2": "4 In at 2.93 Å and 8 Au at 2.94 Å [cuboctahedron]", "Au4": "8 Au (2 at 2.85, 2 at 2.86 and 4 at 2.93 Å) and 4 Pd at 2.86 Å [cuboctahedron]", "Au5": "2 Pd at 2.86 Å, 8 Au (2 at 2.87, 4 at 2.93 and 2 at 2.94 Å) and 2 In at 2.94 Å [cuboctahedron]", "In": "12 Au (4 at 2.93 and 8 at 2.94 Å) [cuboctahedron]"}, "shortest_distances_of_other_pairs_Å": {"Pd–Pd": 3.95}, "lowest_mixture_of_other_formulas": [{"formula": "PdAu8", "space_group": "I4/mmm", "share_of_atoms": 0.562, "formation_energy_eV_per_atom": -0.044, "structure_is_from": "OQMD"}, {"formula": "Pd2AuIn", "space_group": "P4/mmm", "share_of_atoms": 0.25, "formation_energy_eV_per_atom": -0.478, "structure_is_from": "OQMD"}, {"formula": "Au", "share_of_atoms": 0.188}], "energy_above_that_mixture_meV_per_atom": 43}, "notes_on_the_results": {"notes": ["No lower state came from starting with parallel or opposed spins."]}, "run_times": {"relaxation_and_ground_state": ["The learned potential PET-MAD, first guess at the structure, which DFT may not use (16 atoms): 20 s on 4 vCPUs (AMD EPYC).", "r²SCAN single point, 6 runs (16 atoms): from 18 s (32 k-points, spin-polarised) to 64 s (144 k-points, spin-polarised, light settings) on 4 vCPUs (Intel Xeon), summing to 4.6 min.", "r²SCAN single point, 5 runs: from 21 s (16 atoms, 768 k-points) to 77 s (32 atoms, 72 k-points, spin-polarised, light settings) on 16 vCPUs (Intel Xeon), summing to 3.8 min.", "r²SCAN relaxation, 2 runs (16 atoms): 17 s (243 k-points, 7 steps) and 40 s (768 k-points, 6 steps) on 16 vCPUs (Intel Xeon).", "r²SCAN single point with band energies (16 atoms, 196 k-points, bands at 102 k-points): 24 s on 16 vCPUs (Intel Xeon).", "r²SCAN single point with density of states (16 atoms, 98 k-points, 784-point k-mesh for the density of states): 39 s on 16 vCPUs (Intel Xeon).", "r²SCAN+SOC single point with density of states (16 atoms, 98 k-points, 784-point k-mesh for the density of states): 66 s on 16 vCPUs (Intel Xeon).", "Together these used 2.2 vCPU-hours."]}}